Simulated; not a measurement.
{"formula": "PdSnF6", "space_group": "P-31c", "property": "phonon spectrum", "method": {"name": "harmonic phonons by finite displacements in r²SCAN", "program": "The DFT code for the forces and phonopy 4.13 for the interpolation, with our own scripts for the force constants and sums", "known_error": "In our tests of r²SCAN on magnetic insulators, mostly with a U, the highest optical frequency at Γ, without any longitudinal shift, was typically 1% from the measured one and at worst 35% (17 crystals), and the entropy, which lacks the spins' part, up to 22% too low (4)."}, "notes": ["The force constants are from frozen waves at 4 distinct wavevectors, on a superlattice that is at least 10 Å across.", "The LO–TO splitting is from Born charges and ε∞ found by perturbation theory with PBEsol+U, on the crystal as relaxed in PBEsol+U, with a U of 3.5 eV on Pd, so the longitudinal modes and the highest frequency are less sure than the rest.", "The sums over the modes are given whether or not the crystal survives to each temperature, and leave out anharmonicity, thermal expansion and the spins' part.", "An instability between the calculated wavevectors could be missed, as could a weak one to a uniform strain.", "The Debye temperature is that of a Debye spectrum with the same mean frequency, and can lie far from the usual one, which rests on the sound waves.", "The dispersion's lines are in the reciprocal axes of the conventional cell, and run from Γ up to the wave that doubles the primitive cell. A point with * is interpolated, which is least sure for the lowest branches, and can make a real mode imaginary. At ζ = 0 the longitudinal modes have their shift for that direction.", "The values leave out spin–orbit coupling.", "The remaining notes are on the crystal's structure and ground state.", "r²SCAN can choose the wrong magnetic order, or give one to a crystal that really has none."], "caution": "The crystal's structure or ground state is in some doubt; see the notes after the results.", "structure": {"cell": {"a": 5.083, "c": 9.83}, "sites": [["Pd", "2c", "1/3", "2/3", 0.25], ["Sn", "2b", 0, 0, 0], ["F", "12i", -0.0005, 0.3159, 0.1173]], "relaxed_in": "r²SCAN", "starting_structure": "a calculated one from the Alexandria database"}, "values": {"has_imaginary_modes": false, "highest_frequency_cm-1": 618, "optical_frequencies_at_gamma_cm-1": [80, 80, 84, 84, 114, 114, 136, 136, 142, 142, 156, 161, 161, 169, 169, 170, 170, 192, 207, 218, 253, 281, 281, 282, 284, 284, 293, 300, 300, 303, 303, 304, 304, 457, 457, 463, 463, 531, 531, 533, 536, 536, 582, 586, 618], "frequencies_at_zone_boundary_cm-1": {"A": [45, 45, 45, 45, 64, 64, 112, 112, 112, 112, 148, 148, 156, 156, 156, 156, 170, 170, 170, 170, 212, 212, 245, 245, 283, 283, 283, 283, 285, 285, 303, 303, 303, 303, 308, 308, 460, 460, 460, 460, 533, 533, 533, 533, 584, 584, 618, 618], "M": [51, 62, 72, 75, 90, 94, 100, 110, 112, 124, 125, 126, 128, 129, 137, 160, 169, 175, 179, 195, 202, 206, 224, 248, 256, 256, 266, 277, 286, 295, 301, 304, 316, 319, 333, 341, 458, 459, 464, 532, 532, 536, 536, 537, 537, 575, 581, 603], "L": [65, 65, 72, 72, 86, 86, 104, 104, 115, 115, 125, 125, 131, 131, 152, 152, 169, 169, 188, 188, 202, 202, 237, 237, 255, 255, 272, 272, 290, 290, 309, 309, 314, 314, 336, 336, 462, 462, 483, 483, 534, 534, 537, 537, 575, 575, 584, 584]}, "dispersion_cm-1": {"(ζ, 0, 0)": {"ζ = 0": [0, 0, 0, 80, 82, 84, 84, 114, 115, 136, 136, 142, 152, 156, 161, 161, 169, 170, 170, 171, 192, 207, 218, 253, 281, 282, 284, 284, 289, 293, 300, 300, 303, 303, 304, 331, 457, 457, 463, 463, 531, 533, 534, 536, 582, 586, 601, 618], "ζ = 1/4*": [33, 51, 63, 76, 80, 88, 93, 114, 116, 121, 126, 136, 141, 147, 149, 163, 166, 172, 180, 181, 196, 199, 223, 252, 265, 269, 277, 278, 291, 293, 295, 299, 311, 317, 327, 333, 458, 461, 463, 484, 532, 534, 535, 535, 579, 582, 590, 604], "ζ = 1/2": [51, 62, 72, 75, 90, 94, 100, 110, 112, 124, 125, 126, 128, 129, 137, 160, 169, 175, 179, 195, 202, 206, 224, 248, 256, 256, 266, 277, 286, 295, 301, 304, 316, 319, 333, 341, 458, 459, 464, 532, 532, 536, 536, 537, 537, 575, 581, 603]}, "(ζ, ζ, 0)": {"ζ = 0": [0, 0, 0, 80, 82, 84, 84, 114, 115, 136, 136, 142, 152, 156, 161, 161, 169, 170, 170, 171, 192, 207, 218, 253, 281, 282, 284, 284, 289, 293, 300, 300, 303, 303, 304, 331, 457, 457, 463, 463, 531, 533, 534, 536, 582, 586, 601, 618], "ζ = 1/3*": [65, 78, 78, 81, 85, 85, 93, 106, 106, 116, 116, 120, 134, 134, 142, 142, 171, 191, 191, 199, 199, 204, 220, 234, 248, 251, 279, 290, 290, 294, 296, 296, 317, 317, 337, 337, 460, 460, 489, 489, 535, 535, 536, 537, 575, 578, 578, 580], "ζ = 1/2": [51, 62, 72, 75, 90, 94, 100, 110, 112, 124, 125, 126, 128, 129, 137, 160, 169, 175, 179, 195, 202, 206, 224, 248, 256, 256, 266, 277, 286, 295, 301, 304, 316, 319, 333, 341, 458, 459, 464, 532, 532, 536, 536, 537, 537, 575, 581, 603]}, "(0, 0, ζ)": {"ζ = 0": [0, 0, 0, 80, 80, 84, 84, 114, 115, 136, 136, 142, 142, 161, 161, 163, 169, 169, 170, 170, 207, 218, 228, 253, 281, 281, 282, 284, 284, 293, 300, 303, 303, 304, 304, 311, 457, 457, 463, 463, 531, 531, 536, 536, 582, 586, 615, 618], "ζ = 1/4*": [23, 23, 33, 65, 65, 91, 98, 98, 126, 126, 133, 149, 149, 159, 160, 160, 169, 169, 171, 171, 209, 215, 235, 251, 281, 281, 283, 284, 284, 289, 303, 303, 303, 304, 304, 310, 458, 458, 462, 462, 532, 532, 535, 535, 583, 586, 616, 618], "ζ = 1/2": [45, 45, 45, 45, 64, 64, 112, 112, 112, 112, 148, 148, 156, 156, 156, 156, 170, 170, 170, 170, 212, 212, 245, 245, 283, 283, 283, 283, 285, 285, 303, 303, 303, 303, 308, 308, 460, 460, 460, 460, 533, 533, 533, 533, 584, 584, 618, 618]}}, "density_of_states": {"bin_width_cm-1": 40, "percent_of_modes": [1, 8, 12, 12, 10, 6, 8, 14, 4, 0, 0, 7, 2, 8, 7, 1]}, "mean_frequency_cm-1": 275, "mean_frequency_by_element_cm-1": {"Pd": 159, "Sn": 217, "F": 304}, "debye_temperature_of_the_mean_frequency_K": 527, "widest_gap_cm-1": 114, "branch_groups": [{"branches": 36, "range_cm-1": [0, 343], "kinetic_energy_percent": {"F": 70, "Pd": 17, "Sn": 14}}, {"branches": 12, "range_cm-1": [457, 618], "kinetic_energy_percent": {"F": 91}}], "zero_point_energy_meV_per_atom": 51.1, "vibrational_free_energy_meV_per_atom": {"50 K": 51, "100 K": 48, "200 K": 35, "298 K": 13, "600 K": -94, "1000 K": -293}, "vibrational_entropy_J_per_K_mol_atoms": {"50 K": 2.4, "100 K": 7.7, "200 K": 17.7, "298 K": 25.4, "600 K": 41.3, "1000 K": 53.6}, "isochoric_heat_capacity_J_per_K_mol_atoms": {"50 K": 4.8, "100 K": 10.9, "200 K": 17.9, "298 K": 21.0, "600 K": 23.8, "1000 K": 24.5}, "isochoric_specific_heat_at_298_K_J_per_g_K": 0.494, "mean_on_site_force_constant_N_per_m": {"Pd": 215, "Sn": 538, "F": 134}, "rms_displacement_along_one_axis_at_298_K_Å": {"Pd": 0.09, "Sn": 0.084, "F": 0.122}, "rms_displacement_along_one_axis_at_0_K_Å": {"Pd": 0.038, "Sn": 0.035, "F": 0.066}, "rms_displacement_by_axis_at_298_K_Å": {"Pd": {"c": 0.086, "perpendicular to c": 0.092}, "Sn": {"c": 0.08, "perpendicular to c": 0.087}, "F": {"c": 0.127, "perpendicular to c": 0.119}}}, "ground_state": {"method": "r²SCAN", "program": "dft", "energy_above_hull_meV_per_atom": 6, "magnetic_order": "antiferromagnetic"}, "notes_on_the_results": {"notes": ["The optical frequencies at Γ are without the shift of the longitudinal modes, which takes none above the highest.", "The zone's boundary is listed only where a wave doubles the cell. The softest mode there has 40% of its kinetic energy on F, 33% on Sn and 28% on Pd, and moves the atoms mostly perpendicular to c. F moves furthest.", "The forces are those of its calculated antiferromagnetic order at 0 K.", "The remaining notes are on the crystal's structure and ground state.", "The crystal lies 6 meV per atom above another structure of this formula, one built by analogy with a form of NiSnF₆, in space group R-3.", "Without a U, the gap in r²SCAN of a compound with moments on an open d shell can be several times too narrow."]}, "run_times": {"this_property": ["r²SCAN single point (16 atoms, 144 k-points, spin-polarised): 45 s on 4 vCPUs (AMD EPYC).", "r²SCAN single point, 42 runs (spin-polarised): from 20 s (16 atoms, 144 k-points) to 75 s (32 atoms, 72 k-points) on 16 vCPUs (AMD EPYC), summing to 33 min.", "PBEsol+U single point, 2 runs (16 atoms, spin-polarised): 8 s (48 k-points) and 22 s (256 k-points) on 4 vCPUs (AMD EPYC).", "PBEsol+U relaxation (16 atoms, 48 k-points, spin-polarised, 6 steps): 16 s on 4 vCPUs (AMD EPYC).", "PBEsol+U single point with band energies, 3 runs (16 atoms, 256 k-points, spin-polarised): from 16 s (bands at 22 k-points) to 28 s (bands at 52 k-points) on 16 vCPUs (AMD EPYC), summing to 63 s.", "PBEsol+U DFPT permittivity and Born charges with their ground state (16 atoms, 75 k-points, further k-points of its own for the field's response, spin-polarised): 19 s on 16 vCPUs (AMD EPYC).", "phonopy, phonon spectrum and thermal properties from given force constants (16 atoms): 4 s on 4 vCPUs (AMD EPYC).", "phonopy, phonon density of states from given force constants (16 atoms): 4 s on 4 vCPUs (AMD EPYC).", "phonopy, phonon dispersion from given force constants (16 atoms): 2 s on 4 vCPUs (AMD EPYC).", "Together these used 9.3 vCPU-hours."]}}